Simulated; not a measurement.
{"material": "amorphous Si₇₃B₁₆Al₁₁ oxide", "family": "silicate glasses and oxynitrides", "design": {"base": "Si", "second": "Al", "second_percent": 11, "third": "B", "third_percent": 16, "fourth": null, "fourth_percent": 0, "nitrogen": 0}, "nominal_atomic_percent": {"Al": 3.84, "B": 5.58, "O": 65.1, "Si": 25.48}, "method": "One cell of this glass, which learned potentials quenched from the melt and DFT then relaxed. One cell's values scatter about the glass's. Springs kept the hot anions from pairing. So fast a quench leaves more disorder than a real glass has, and the composition may really crystallise or unmix. VASP then calculated the cells in r²SCAN+rVV10 at one k-point, without spin. A cell counts as relaxed if no force is over 0.15 eV/Å. A learned potential proposes how the ions follow a strain or a field, and directions in which it slides are pinned. That can leave one cell's modulus a fifth too high. The moduli are Voigt's averages, an upper bound. Neighbours are counted within 1.32 times the cation's usual distance to its three nearest anions, and their means are over the cations. The mean bond length averages each kind of bond's median. The formation energy is from the elements' crystals and molecules, whose runs had their own cutoff and k-meshes, with no correction. The electrons' responses are plain r²SCAN's. The spectrum is of independent electrons on a finer mesh, with the empty bands raised by HSE06's shift. Tauc's line is fitted where α is 30,000 to 200,000 per cm, and no gap is given where it ends well below the cells' lowest transitions. The index is at 633 nm, from ε∞ in a finite field, with that spectrum's dispersion.", "check_against_measurements": {"summary": "Against measurements on dense films and bulk glasses of oxides and oxynitrides, this method's mean error, and its root-mean-square error in a change, were: density 1% low and 5% (45 cases); Young's modulus 18% low and 21% (29 cases); index 1% high and 3% (34 cases); dielectric constant κ 3% low and 37% (76 cases); Tauc gap 13% low and 23% (31 cases, and 1 with no value). Over amorphous materials of all sorts, they were 1% high and 2% for 50 bond lengths, and 1% high and 13% for 53 coordination numbers. No formation energy or thermal conductivity was compared.", "properties": {"density": {"bar": "met", "least_change_taken_as_resolved": "12%"}, "Young's modulus": {"bar": "missed, with an error in a change of 21% (23% among films), against a bar of 11% and 64% for predicting no change", "least_change_taken_as_resolved": "26%"}, "refractive index": {"bar": "missed, with an error in a change of 4.1% among films, against a bar of 3.5% and 19% for predicting no change", "least_change_taken_as_resolved": "7%"}, "dielectric constant κ": {"bar": "missed, with an error in a change of 37% (45% among films), against a bar of 15% and 90% for predicting no change", "least_change_taken_as_resolved": "57%"}, "Tauc gap": {"bar": "missed, with an error in a change of 23%, against a bar of 9% and 39% for predicting no change", "least_change_taken_as_resolved": "26%"}, "mean bond length": {"bar": "missed, with an error in a change of 2.7% among films, against a bar of 2% and 22% for predicting no change", "least_change_taken_as_resolved": "4%"}, "mean coordination number": {"bar": "missed, with an error in a change of 13% (15% among films), against a bar of 10% and 69% for predicting no change", "least_change_taken_as_resolved": "17%"}}}, "atoms_in_the_cell": {"Al": 3, "B": 5, "O": 64, "Si": 26}, "density_g_per_cm3": 2.158, "youngs_modulus_gpa": 64.699, "mean_coordination": 3.853, "mean_bond_length_angstrom": 1.598, "formation_energy_ev_per_atom": -2.935, "static_dielectric_constant": 3.9, "refractive_index": 1.463, "tauc_gap_ev": 7.891, "bulk_modulus_gpa": 43.804, "shear_modulus_gpa": 25.8, "electronic_dielectric_constant": 2.119, "hse06_gap_between_levels_at_gamma_ev": 6.933, "failures": [], "structure_from_the_learned_potential": {"cubic_cell_side_angstrom": 11.336, "positions_angstrom": {"Al": [[10.093, 9.252, 2.255], [7.024, 5.409, 4.934], [6.145, 1.971, 9.494]], "B": [[1.014, 9.731, 2.098], [0.237, 5.072, 5.921], [7.218, 1.498, 2.504], [9.385, 0.568, 1.716], [0.052, 8.691, 8.238]], "O": [[8.356, 1.483, 1.791], [4.15, 6.335, 2.132], [0.263, 10.037, 3.309], [9.086, 8.232, 3.17], [8.379, 4.629, 4.252], [6.904, 9.378, 7.99], [3.962, 2.345, 3.477], [10.335, 8.747, 7.354], [2.747, 5.686, 11.103], [2.191, 3.14, 10.559], [3.066, 1.154, 0.884], [9.938, 6.295, 8.697], [11.12, 8.392, 9.545], [6.23, 7.068, 8.953], [6.747, 0.453, 3.251], [0.232, 1.224, 4.211], [6.532, 4.847, 6.494], [5.972, 9.139, 10.45], [5.4, 5.845, 11.219], [10.891, 4.558, 6.987], [3.731, 8.759, 9.045], [10.787, 10.626, 5.694], [5.876, 2.419, 5.165], [5.416, 4.663, 3.863], [6.755, 0.43, 9.047], [7.715, 5.3, 10.051], [8.869, 10.953, 7.446], [4.633, 10.595, 4.441], [1.419, 2.593, 2.393], [3.673, 10.431, 10.948], [6.637, 9.235, 3.442], [6.51, 2.682, 2.563], [5.385, 4.631, 8.933], [3.879, 7.959, 0.221], [9.26, 4.156, 0.396], [10.301, 3.233, 3.226], [3.757, 6.429, 4.867], [7.153, 7.083, 4.706], [4.844, 10.645, 1.896], [2.051, 10.913, 5.053], [10.678, 1.087, 1.73], [6.539, 0.26, 6.494], [9.17, 10.59, 1.687], [10.964, 5.268, 4.737], [8.48, 9.269, 5.458], [3.138, 7.012, 7.315], [3.924, 4.525, 6.726], [1.333, 8.893, 7.797], [7.495, 2.739, 10.203], [9.744, 3.758, 9.205], [3.69, 3.533, 1.223], [3.982, 0.844, 6.359], [0.825, 4.978, 9.304], [8.447, 8.239, 9.863], [4.692, 2.142, 10.386], [2.25, 10.249, 1.949], [0.458, 4.776, 0.557], [10.053, 6.709, 11.315], [5.592, 2.54, 7.663], [10.055, 5.663, 2.375], [2.751, 4.577, 3.413], [0.247, 8.957, 1.331], [3.583, 9.528, 6.597], [1.556, 5.393, 6.042]], "Si": [[1.564, 4.64, 10.713], [6.191, 5.713, 9.82], [9.861, 4.717, 3.682], [3.464, 2.461, 11.32], [9.845, 7.414, 9.87], [5.44, 2.965, 3.724], [7.852, 8.426, 4.188], [5.726, 10.531, 3.254], [4.351, 9.059, 10.482], [2.873, 3.188, 2.591], [10.287, 5.336, 0.824], [5.477, 1.447, 6.386], [6.937, 8.476, 9.322], [7.282, 10.944, 7.797], [2.914, 8.561, 7.698], [8.539, 3.914, 10.302], [3.552, 10.787, 5.606], [4.006, 6.387, 0.505], [5.379, 4.224, 7.378], [3.457, 10.946, 1.115], [10.71, 4.88, 8.553], [3.07, 5.832, 6.242], [0.525, 11.043, 4.607], [4.007, 5.582, 3.527], [11.305, 2.063, 2.857], [9.587, 9.874, 6.462]]}}, "structure_relaxed_by_dft": {"cubic_cell_side_angstrom": 11.328, "positions_angstrom": {"Al": [[10.101, 9.232, 2.25], [7.008, 5.397, 4.933], [6.135, 1.968, 9.483]], "B": [[1.026, 9.707, 2.089], [0.237, 5.075, 5.917], [7.209, 1.49, 2.488], [9.386, 0.56, 1.688], [0.063, 8.694, 8.239]], "O": [[8.342, 1.465, 1.763], [4.158, 6.344, 2.144], [0.258, 10.027, 3.294], [9.09, 8.228, 3.176], [8.353, 4.603, 4.253], [6.893, 9.365, 7.977], [3.954, 2.342, 3.471], [10.341, 8.753, 7.348], [2.745, 5.695, 11.114], [2.184, 3.15, 10.563], [3.074, 1.162, 0.896], [9.931, 6.299, 8.69], [11.111, 8.396, 9.547], [6.215, 7.066, 8.961], [6.737, 0.455, 3.25], [0.262, 1.221, 4.181], [6.517, 4.845, 6.496], [5.974, 9.152, 10.447], [5.399, 5.835, 11.226], [10.905, 4.553, 6.994], [3.746, 8.749, 9.042], [10.763, 10.631, 5.669], [5.872, 2.414, 5.157], [5.412, 4.657, 3.869], [6.731, 0.426, 9.028], [7.71, 5.294, 10.046], [8.861, 10.947, 7.441], [4.627, 10.583, 4.429], [1.416, 2.615, 2.367], [3.661, 10.437, 10.934], [6.637, 9.224, 3.438], [6.499, 2.678, 2.548], [5.377, 4.624, 8.935], [3.89, 7.967, 0.23], [9.25, 4.147, 0.405], [10.298, 3.232, 3.239], [3.767, 6.432, 4.879], [7.15, 7.068, 4.699], [4.849, 10.631, 1.885], [2.047, 10.876, 5.046], [10.672, 1.102, 1.714], [6.533, 0.252, 6.474], [9.198, 10.568, 1.647], [10.927, 5.282, 4.747], [8.47, 9.255, 5.463], [3.134, 6.997, 7.326], [3.909, 4.508, 6.729], [1.345, 8.889, 7.804], [7.486, 2.734, 10.186], [9.744, 3.761, 9.21], [3.702, 3.542, 1.223], [3.975, 0.842, 6.347], [0.823, 4.999, 9.313], [8.439, 8.241, 9.856], [4.685, 2.148, 10.373], [2.253, 10.244, 1.945], [0.453, 4.777, 0.574], [10.033, 6.704, 11.313], [5.586, 2.533, 7.658], [10.026, 5.661, 2.384], [2.754, 4.582, 3.416], [0.264, 8.914, 1.331], [3.593, 9.516, 6.595], [1.556, 5.4, 6.011]], "Si": [[1.559, 4.652, 10.722], [6.184, 5.707, 9.823], [9.838, 4.711, 3.689], [3.462, 2.467, 11.316], [9.837, 7.415, 9.869], [5.435, 2.959, 3.716], [7.848, 8.414, 4.188], [5.726, 10.52, 3.247], [4.352, 9.066, 10.479], [2.872, 3.195, 2.586], [10.272, 5.334, 0.836], [5.474, 1.443, 6.378], [6.928, 8.474, 9.317], [7.272, 10.931, 7.783], [2.922, 8.551, 7.699], [8.533, 3.907, 10.302], [3.551, 10.77, 5.598], [4.01, 6.394, 0.516], [5.367, 4.215, 7.381], [3.46, 10.943, 1.115], [10.707, 4.883, 8.553], [3.067, 5.825, 6.246], [0.526, 11.031, 4.593], [4.01, 5.587, 3.536], [11.303, 2.074, 2.839], [9.581, 9.867, 6.456]]}}, "run_times": ["melt and quench on the learned potential PET-MAD-S 1.6 (with VASP's single points, to correct its pressure), 6 runs (98 to 103 atoms): 6,280 to 9,338 s each on 4 vCPUs (AMD EPYC).", "r²SCAN+rVV10 relaxation in VASP, 6 runs (98 to 103 atoms): 239 to 995 s each on 16 vCPUs (AMD EPYC, Intel Xeon).", "r²SCAN response to a field in VASP, 4 runs (98 to 103 atoms): 635 to 1,564 s each on 16 vCPUs (AMD EPYC, Intel Xeon).", "r²SCAN response to a field in VASP (again, by damped steps, as the Born charges had missed their sum rule), 2 runs (98 to 103 atoms): 983 to 3,842 s each on 16 vCPUs (AMD EPYC, Intel Xeon).", "r²SCAN+rVV10 force constants in VASP, 4 runs (98 to 103 atoms): 253 to 981 s each on 16 vCPUs (AMD EPYC).", "r²SCAN+rVV10 elastic constants in VASP, 6 runs (98 to 103 atoms): 817 to 1,053 s each on 16 vCPUs (AMD EPYC, Intel Xeon).", "HSE06 levels in VASP, 4 runs (98 to 103 atoms): 89 to 141 s each on 16 vCPUs (AMD EPYC, Intel Xeon).", "r²SCAN optical spectrum in VASP, 4 runs (98 to 103 atoms): 382 to 762 s each on 16 vCPUs (AMD EPYC, Intel Xeon)."]}